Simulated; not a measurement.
{"formula": "UV3O10", "space_group": "P-1", "property": "surface energy and band edges", "of": {"face": "(0 0 1)", "termination": "O, with O at 0.31 Å beneath it as cut"}, "method": {"name": "r²SCAN+U (U = 1 eV on uranium and 1 eV on V) on a slab, with HSE06 for the band edges that are marked so", "program": "dft", "known_error": "Magnets with a gap are untested, and on ten faces of other crystals ionisation energies were on average 0.8 eV too low in r²SCAN and 0.4 eV off in HSE06, and up to 1.7 and 1.1 too low. No slab in those tests had a U."}, "notes": ["The slab was started in the crystal's magnetic order, and no other was tried at the face.", "The band edges are the crystal's own, and leave out the face's states in the gap.", "The moments are sizes, for each element's outermost atoms, however deep those lie. Each is within a sphere whose radius is about 0.4 of its atom's shortest bond, so a change in that bond at the face changes the value by that alone.", "The cut isn't flat, but goes round some atoms.", "The cut breaks 4.8 V–O (2.05 Å) bonds per nm², for the two new faces together.", "In the slab's middle, the orbitals that have a U started from the crystal's own filling. Near its faces they went on from a thinner slab's, which had started from that too. The free atoms were slightly shaken. The outer ions' other fillings weren't searched, and one may lie lower.", "The slab is bare and stoichiometric. A learned potential (PET-OMat) chose its cut and starting positions, from which r²SCAN+U relaxed it, with its middle held. A reconstruction may have been missed.", "The remaining notes are on the crystal's structure and ground state.", "r²SCAN+U can choose the wrong magnetic order, or give one to a crystal that really has none.", "A U can give moments to a compound with one d electron that really has none, as it does the metal SrVO₃, and VO₂, whose ions really pair.", "With a U, an order of the d orbitals can distort a crystal far more than it really does."], "caution": "Some of these results are doubtful; see the notes after them.", "structure": {"cell": {"a": 6.908, "b": 6.949, "c": 8.864, "alpha": 67.01, "beta": 79.17, "gamma": 60.44}, "sites": [["U", "2i", 0.2491, 0.3811, 0.2495], ["V", "2i", 0.2419, 0.1099, 0.8069], ["V", "2i", 0.2531, 0.6631, 0.6957], ["V", "2i", 0.2537, 0.8789, 0.2571], ["O", "2i", 0.0368, 0.1905, 0.2484], ["O", "2i", 0.0436, 0.7959, 0.2387], ["O", "2i", 0.1728, 0.4071, 0.755], ["O", "2i", 0.2413, 0.7628, 0.4929], ["O", "2i", 0.242, 0.2756, 0.4668], ["O", "2i", 0.2568, 0.9974, 0.0057], ["O", "2i", 0.2576, 0.4854, 0.0326], ["O", "2i", 0.3311, 0.8405, 0.7431], ["O", "2i", 0.4558, 0.9708, 0.2484], ["O", "2i", 0.4622, 0.5676, 0.2594]], "relaxed_in": "r²SCAN+U (U = 1 eV on uranium and 1 eV on V)", "starting_structure": "a calculated one from the Materials Project", "slab": {"atoms": 168, "thickness_A": 24.5, "surface_cell": {"a": 6.98, "b": 11.97, "gamma": 90.4}}}, "values": {"surface_energy_J_per_m2": 0.28, "ionisation_energy_eV": 7.68, "electron_affinity_eV": 6.73, "ionisation_energy_hse06_eV": 8.84, "electron_affinity_hse06_eV": 6.55, "gap_at_face_eV": 0.43, "filled_surface_states_above_valence_top_eV": 0.52, "tensile_surface_stress_averaged_over_directions_N_per_m": 1.1, "outer_atoms_move_out_from_slab_middle_A": {"O": 0.06}, "moment_within_spheres_of_topmost_atoms_μB": {"V": 0.0}, "their_moment_within_spheres_in_the_crystal_μB": {"V": 0.02}}, "ground_state": {"method": "r²SCAN+U", "program": "dft", "energy_above_hull_meV_per_atom": 0, "magnetic_order": "antiferromagnetic"}, "notes_on_the_results": {"notes": ["The slab's own levels were read only on its energy's coarse mesh, so its states may reach further into the gap.", "The band edges in HSE06 rest on its gap for the crystal, of 2.29 eV. Spin–orbit coupling, which is left out, may narrow this gap, as it does those of UO₃'s forms by 0.4 to 1.0 eV (Wei et al., 2025). Without it, HSE06's gaps for four of those are 0.3 to 1.3 eV wider than the measured ones.", "In HSE06 the crystal and the slab may have their open shells in different states, so its band edges are less sure.", "The values leave out spin–orbit coupling, which takes the crystal's gap from 0.95 to 0.94 eV, and can move both band edges.", "The remaining notes are on the crystal's structure and ground state.", "The crystal's relaxation began in space group Fddd with 28 atoms in the primitive cell, and didn't keep that symmetry."]}, "run_times": {"this_property": ["The learned potential PET-OMat, first guess at the structure, which DFT may not use (56 atoms): 14 s on 4 vCPUs (Intel Xeon).", "The learned potential PET-OMat, screening and relaxations of candidate slabs, 6 runs: from 9 s (at most 96 atoms) to 16 min (at most 200 atoms, 12 faces) on 16 vCPUs (Intel Xeon), summing to 28 min.", "r²SCAN+U relaxation in a fixed cell, 6 runs (spin-polarised, cell with vacuum): from 48 min (112 atoms, 6 k-points, 10 steps) to 6.0 h (168 atoms, 6 k-points, 13 steps) on 32 vCPUs, summing to 20 h.", "r²SCAN+U relaxation in a fixed cell, 3 runs (56 atoms, spin-polarised): from 2.2 h (72 k-points, 11 steps) to 3.7 h (72 k-points, 13 steps) on 16 vCPUs (Intel Xeon), summing to 8.7 h.", "r²SCAN+U single point, 5 runs (spin-polarised): from 3.1 min (56 atoms, 75 k-points) to 25 min (112 atoms, 4 k-points, cell with vacuum) on 16 vCPUs, summing to 51 min.", "r²SCAN+U single point, 6 runs (spin-polarised, cell with vacuum): from 11 min (112 atoms, 12 k-points) to 46 min (168 atoms, 12 k-points) on 32 vCPUs, summing to 2.8 h.", "r²SCAN+U single point with band energies, out of memory, 2 runs (168 atoms, bands at 17 k-points, spin-polarised, cell with vacuum): 40 min (15 k-points) and 51 min (12 k-points) on 32 vCPUs (Intel Xeon).", "HSE06 single point with band energies (56 atoms, 12 k-points, bands at 10 k-points, spin-polarised): 49 min on 32 vCPUs (Intel Xeon).", "r²SCAN+U single point with band energies, 2 runs (56 atoms, bands at 1 k-point, spin-polarised): 1.7 min (12 k-points) and 3.7 min (32 k-points) on 16 vCPUs (Intel Xeon).", "HSE06 single point, 2 runs (112 atoms, spin-polarised, cell with vacuum): 4.0 h (4 k-points) and 5.8 h (6 k-points) on 32 vCPUs (Intel Xeon).", "r²SCAN+U relaxation in a fixed cell, with its SCF unconverged (112 atoms, 6 k-points, spin-polarised, cell with vacuum, 2 steps): 79 min on 32 vCPUs (Intel Xeon).", "r²SCAN+U relaxation in a fixed cell, out of memory (112 atoms, 6 k-points, spin-polarised, cell with vacuum): 11 s on 32 vCPUs (Intel Xeon).", "Together these used 1337 vCPU-hours.", "These runs were for 4 cuts of its faces together."]}}